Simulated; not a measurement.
{"formula": "KAg2F3", "space_group": "Cmc2_1", "property": "relaxed structure and formation energy", "method": {"name": "r²SCAN", "program": "dft", "known_error": "On oxides and halides in our tests, it missed measured formation enthalpies by 0.07 eV per atom and volumes by 1% on average. Its competing phases and elements may have used any of our builds. Put on one zero, their energies agreed within 0.13 meV per atom in nine of ten, but about one magnetic run in fifty ended in another state."}, "notes": ["The hull is built from a list of measured and predicted phases of these elements, in the same method. Most of those were relaxed by a learned potential and then loosely by DFT, which in a few left the potential's cell as it was.", "In our tests the cohesive energies of 22 transition metals missed by 0.4 eV per atom on average, and a compound carries its elements' errors in proportion.", "A label such as F1 counts that element's sites, in the structure's order.", "The formation energy is relative to bcc K, fcc Ag and F₂ molecules.", "r²SCAN puts Cu's and Ag's filled d levels too high, so such a compound's gap is typically 1 to 2 eV too narrow, and can close."], "caution": "Some of these results are doubtful; see the notes after them.", "values": {"formation_energy_eV_per_atom": -1.724, "energy_above_hull_meV_per_atom": 42, "cohesive_energy_eV_per_atom": 3.26, "band_gap_eV": 1.18, "gap_is_direct": false, "least_direct_gap_eV": 1.24, "density_g_per_cm3": 5.47, "volume_Å3_per_atom": 15.79, "magnetic_order": "none", "dimensions_of_bonding": 3, "is_polar": false, "nearest_neighbours_Å": {"Ag–F": 2.27, "K–F": 2.64}, "neighbours": {"K": "8 F at 2.64 to 3.07 Å", "Ag": "5 F at 2.27 to 2.49 Å and 2 Ag at 3.11 Å", "F1": "2 Ag at 2.27 Å (173° apart) and 4 K at 2.64 to 3.07 Å", "F2": "4 Ag at 2.37 to 2.49 Å and 2 K at 2.66 Å"}, "shortest_distances_of_other_pairs_Å": {"K–Ag": 3.38, "K–K": 3.4}, "lowest_mixture_of_other_formulas": [{"formula": "KAg4F4", "space_group": "I4/m", "share_of_atoms": 0.6, "formation_energy_eV_per_atom": -1.479, "structure_is_from": "our own calculations"}, {"formula": "K2AgF4", "space_group": "P2_1/c", "share_of_atoms": 0.233, "formation_energy_eV_per_atom": -2.307, "structure_is_from": "the Materials Project"}, {"formula": "KAgF3", "space_group": "Pnma", "share_of_atoms": 0.167, "formation_energy_eV_per_atom": -2.045, "structure_is_from": "the Materials Project"}], "energy_above_that_mixture_meV_per_atom": 42}, "structure": {"cell": {"a": 12.104, "b": 5.411, "c": 5.786}, "sites": [["K", "4a", 0, 0.1655, 0], ["Ag", "8b", 0.1868, 0.3711, 0.4984], ["F", "4a", 0, 0.3467, 0.4963], ["F", "8b", 0.1685, 0.0011, 0.749]], "relaxed_in": "r²SCAN", "before_relaxation": {"source": "a calculated one from the Alexandria database", "space_group": "Cmc2_1", "cell": {"a": 12.199, "b": 5.465, "c": 6.241}, "sites": [["K", "4a", 0, 0.1574, 0], ["Ag", "8b", 0.1885, 0.3565, 0.4391], ["F", "4a", 0, 0.3616, 0.4108], ["F", "8b", 0.1647, 0.0555, 0.724]]}}, "notes_on_the_results": {"notes": ["DFT reaches this structure both by itself and after a learned potential has taken the relaxation's first steps. No distortion of lower symmetry was looked for, except any that an order of spins or orbitals brings, so the crystal may be unstable against one.", "The crystal's relaxation moved far from the starting structure.", "The crystal's structure is within 0.1 Å of space group Cmcm.", "Through its 5 F, Ag shares edges with 4 Ag, and corners with 5 Ag (Ag–F–Ag 85 to 173°). That count leaves out K.", "No lower state came from starting with parallel or opposed spins.", "The band gap is indirect, from the zone-boundary point k = (1, 0, 0) to Γ. The least direct gap lies at Γ. Here k is in the reciprocal axes of the conventional cell."]}, "run_times": {"relaxation_and_ground_state": ["The learned potential PET-MAD, first guess at the structure, which DFT may not use (12 atoms): 11 s on 4 vCPUs (AMD EPYC).", "r²SCAN single point, 4 runs (12 atoms): from 10 s (36 k-points, light settings) to 39 s (48 k-points, spin-polarised) on 4 vCPUs (Intel Xeon), summing to 1.8 min.", "r²SCAN relaxation, 6 runs (12 atoms): from 11 s (36 k-points, 2 steps) to 37 s (48 k-points, 8 steps) on 4 vCPUs (Intel Xeon), summing to 2.5 min.", "r²SCAN relaxation (12 atoms, 200 k-points, 2 steps): 14 s on 16 vCPUs (Intel Xeon).", "r²SCAN single point with band energies, 2 runs (12 atoms, 48 k-points): 25 s (bands at 8 k-points) and 43 s (bands at 62 k-points) on 4 vCPUs (Intel Xeon).", "Together these used 26 vCPU-minutes."]}}